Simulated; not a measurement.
{"formula": "Na3H2At", "space_group": "I4/mmm", "property": "electric field gradients and quadrupole couplings", "method": {"name": "r²SCAN", "program": "dft", "known_error": "In our tests on 74 crystals, 83 quadrupole couplings of various elements lay typically 10% from the measured ones, and within 25% four times in five, though small ones can be far off."}, "notes": ["The gradients are for atoms at rest. Vzz is the tensor's principal value of largest size. A coupling is the size of eQVzz/h, for the isotope's tabulated quadrupole moment Q (Stone, IAEA, INDC(NDS)-0833, 2021). A site's number counts its element's sites in the structure's order.", "Spin–orbit coupling is left out, which can move the gradients at and beside At. In our tests it moved some heavy elements' by next to nothing, and Bi's in Bi₂Se₃ by over half.", "We haven't compared a gradient at At with measurement, so the known error doesn't cover it.", "Our tests had no ²H.", "The remaining notes are on the crystal's structure and ground state.", "Nearly all the compounds of At from which the hull is built are copies of like elements' compounds, so a missing competing phase is likelier than usual.", "Spin–orbit coupling, left out unless a result names it, is strong in At. In our r²SCAN tests it raised four astatides' formation energies by 0.2 eV per At atom, lowered KAtF₄'s by as much, and narrowed the astatides' gaps by up to 0.9 eV.", "The gap in r²SCAN is typically 20 to 30% too narrow, by our tests.", "With spin–orbit coupling a gap in r²SCAN is usually too narrow, so it needn't be nearer the real one than the gap without."], "values": {"sites": {"Na1": {"Vzz_1e21_V_per_m2": -1.42, "asymmetry": 0.0, "Vzz_axis": "along c (towards a neighbouring H)", "isotope": "23Na", "quadrupole_coupling_size_MHz": 3.56, "highest_NQR_line_MHz": 1.78}, "Na2": {"Vzz_1e21_V_per_m2": 1.11, "asymmetry": 0.01, "Vzz_axis": "along c", "isotope": "23Na", "quadrupole_coupling_size_MHz": 2.79, "highest_NQR_line_MHz": 1.39}, "H": {"Vzz_1e21_V_per_m2": -0.02, "asymmetry": 0.06, "isotope": "2H", "quadrupole_coupling_size_MHz": 0.0014, "highest_NQR_line_MHz": 0.001}, "At": {"Vzz_1e21_V_per_m2": -7.7, "asymmetry": 0.01}}}, "structure": {"cell": {"a": 4.582, "c": 12.063}, "sites": [["Na", "2a", 0, 0, 0], ["Na", "4d", 0, 0.5, 0.25], ["H", "4e", 0, 0, 0.1918], ["At", "2b", 0, 0, 0.5]], "relaxed_in": "r²SCAN", "starting_structure": "a guess, made by putting other elements into another crystal's structure, with its cell estimated from like compounds, by learned potentials and a fit to DFT's volumes"}, "ground_state": {"method": "r²SCAN", "program": "dft", "energy_above_hull_meV_per_atom": 27, "magnetic_order": "none"}, "notes_on_the_results": {"notes": ["The remaining notes are on the crystal's structure and ground state.", "The crystal's relaxation began in space group Immm with 6 atoms in the primitive cell, and ended within 0.03 Å of the higher symmetry of space group I4/mmm."]}, "run_times": {"this_property": ["r²SCAN single point with electric field gradients (6 atoms, 288 k-points): 7 s on 4 vCPUs (Intel Xeon)."]}}